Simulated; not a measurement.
{"material": "amorphous SiO₂/largely crystalline HfO₂ with an oxide layer of 75% Po and 25% Dy", "family": "dipole layers between amorphous silica and largely crystalline hafnia", "design": {"dopant": "Dy", "codopant": "Po", "share": 75}, "added_cations_1e14_per_cm2": {"Dy": 1.81, "Po": 5.44}, "method": "Learned potentials made this structure. NEP89 quenched the two films, and PET-MAD relaxed them, and then, with every mass set to 25 u, melted the middle of the stack at 5000 K, held it at 3200 K for 4.5 ps, cooled it to 1400 K in 9 ps and then to 100 K, and relaxed it. r²SCAN in our DFT code at 500 eV (PAW, Γ point, dipole correction) then relaxed it for up to 12 steps, towards 0.12 eV/Å. Atoms tagged 0 stayed where the potentials put them, and those tagged 2 moved as one body. The undoped stacks' and crystalline oxides' values were calculated beforehand in our DFT code, with the same PAW files. A threshold shift is the vacuum step of a blank, which is the same stack with a layer of HfO₂, less this stack's. The learned potential is poor for open 4f shells, so it melted Y in place of Dy, and only the DFT relaxation tells the two apart. There Dy is trivalent, with its 4f electrons held in the core, so their levels are left out of the gap.", "check_against_measurements": "This method missed its check: for six elements, differences between mean shifts were 0.32 V off, where 0.25 was allowed and predicting no change gives 0.44. That supports a large change's direction, and not its size. The other quantities are unchecked. Measured with Dy alone, in other stacks: about −0.25 V from a 1 nm cap, of which an unknown share reached the interface (Van Elshocht et al., Journal of Vacuum Science and Technology B 27, 209, 2009). No measured shift was compared for Po.", "limits": "There is no silicon channel, gate metal or fixed charge, and the layer was put at the interface by hand. The potentials have no explicit long-range electrostatics. PET-MAD's energies favour large dipoles more than r²SCAN's do, so it probably exaggerates differences between layers. The slab's free faces can set its gap. The melt's height is fixed by an assumed volume for each oxide, which the added thickness mostly repeats.", "note": "This is one small glass. Its step scatters from glass to glass by 0.6 to 1.2 V, depending on the layer, so only the mean of many is a prediction. A state's shares are as our DFT code divides it among the atoms, and another division would give other shares.", "caution": "Some of these results are doubtful; see the notes after them.", "zero_of_the_shifts": "The blank only adds HfO₂ to HfO₂, which should shift nothing, yet its vacuum step lies 0.26 ± 0.05 V from that of the stack with no layer, for an unknown cause. So the zero of these shifts is unsure by about that much, and those from the blank were mostly more negative than the measured ones.", "threshold_shift_of_all_cells_V": {"mean": -0.756, "standard_error": 0.068, "cells": 127, "mean_from_the_stack_with_no_layer": -0.495}, "r2SCAN": {"vacuum_step_hafnia_less_silica_eV": -0.997, "slab_gap_eV": 3.387, "highest_filled_state_shares": {"Si": 0.0, "O": 0.94, "Hf": 0.06, "Dy": 0.0, "Po": 0.0}, "lowest_empty_state_shares": {"Si": 0.01, "O": 0.48, "Hf": 0.06, "Dy": 0.0, "Po": 0.44}, "threshold_shift_V": -0.164, "largest_force_left_eV_per_angstrom": 0.069, "dopants": {"Dy": {"effective_coordination_number": 6.42, "oxygen_bond_angstrom": 2.343, "share_of_its_oxygens_on_Si": 0.43, "share_of_its_oxygens_on_Hf": 0.57}, "Po": {"effective_coordination_number": 3.99, "oxygen_bond_angstrom": 2.104, "share_of_its_oxygens_on_Si": 0.17, "share_of_its_oxygens_on_Hf": 0.78}}, "Si_O_Si_bridges": 43, "oxygens_on_one_Si": 10, "O_O_bonds": 0}, "structure_from_the_learned_potentials": {"cell_angstrom": [10.5, 10.5, 30.0], "elements": "Si Si O O Si O Si O Si Si O O O O O O Si O O Si O O Si O O O O O Si O O O O Si O O Si Si O O Si O Si Si O O Si Si O O O O O O Si O O O O O O O Si O O Si O Si Si O O Si O O O O O O Hf O Hf O O O Hf O O O O O O O Hf O O Hf O O O Hf O Hf Hf Hf Hf O Hf O Hf Hf O Hf O O O O O Hf O O Hf Hf O O Hf Hf O O O O O O O O O Hf Hf O O O Hf O Hf Hf O Dy O O O Po O O Po O Dy O O O Po O Po Po O Po O O O", "tags": "01010000111000011101111001001111111001100001110001010110001110011110111022211112211121111122122211112122122121122121211221212111121112221121111211111111111111111111111", "positions_angstrom": [[4.026, 0.804, 6.256], [9.186, 4.026, 11.055], [7.85, 9.579, 5.41], [7.934, 6.607, 9.87], [6.425, 9.243, 6.168], [7.815, 1.216, 8.624], [9.622, 6.257, 6.085], [5.628, 2.714, 8.903], [5.193, 7.828, 10.913], [2.816, 2.384, 10.686], [2.15, 2.768, 12.146], [0.784, 2.546, 5.565], [5.471, 4.987, 5.616], [0.204, 5.222, 5.385], [9.85, 6.064, 7.704], [5.605, 7.694, 9.37], [6.983, 2.148, 9.67], [2.183, 9.777, 9.559], [6.724, 6.075, 7.677], [6.504, 6.374, 9.181], [10.193, 4.536, 9.842], [3.477, 3.745, 10.128], [2.856, 4.189, 12.782], [9.876, 7.841, 5.738], [8.093, 5.905, 5.576], [5.039, 9.394, 11.257], [2.8, 4.302, 5.504], [1.184, 4.244, 7.578], [7.935, 6.751, 11.491], [9.07, 0.104, 12.539], [1.644, 6.172, 9.36], [1.812, 1.862, 9.537], [1.274, 2.828, 15.322], [4.736, 4.027, 9.17], [5.666, 5.149, 9.84], [3.598, 0.368, 7.789], [8.024, 10.09, 8.533], [2.259, 6.56, 10.83], [6.355, 7.139, 11.856], [4.524, 2.376, 6.1], [1.084, 0.961, 5.868], [5.212, 10.276, 5.784], [9.383, 9.387, 5.98], [8.986, 9.538, 11.358], [9.841, 3.029, 12.115], [3.899, 1.206, 10.725], [1.238, 4.073, 5.966], [2.177, 0.593, 8.578], [4.113, 4.438, 7.757], [5.762, 1.687, 18.015], [6.049, 7.687, 5.769], [2.13, 5.346, 11.884], [2.629, 0.649, 5.387], [6.46, 1.247, 10.944], [7.094, 1.907, 17.107], [6.734, 9.429, 7.77], [9.28, 9.691, 7.585], [1.032, 0.646, 7.456], [7.914, 3.321, 10.261], [1.702, 10.348, 12.223], [1.476, 7.875, 11.37], [10.432, 10.447, 5.287], [4.257, 4.004, 6.199], [0.223, 8.672, 17.845], [8.605, 5.338, 11.924], [1.353, 9.437, 10.912], [7.938, 9.587, 10.082], [0.467, 5.274, 8.598], [5.131, 0.501, 11.465], [8.808, 8.019, 11.997], [5.054, 9.011, 17.749], [6.55, 6.152, 6.083], [5.32, 9.948, 23.902], [7.786, 8.529, 22.559], [2.77, 10.072, 24.015], [9.626, 5.76, 15.827], [1.422, 6.594, 20.316], [4.368, 2.72, 15.384], [2.341, 1.492, 19.154], [10.293, 10.1, 24.058], [9.622, 1.525, 23.705], [0.904, 4.037, 17.563], [0.055, 8.391, 21.931], [2.303, 10.479, 17.532], [9.388, 4.863, 23.572], [4.428, 3.792, 12.579], [4.657, 5.296, 16.552], [2.886, 8.367, 19.167], [8.372, 1.577, 18.06], [0.105, 4.926, 21.938], [2.881, 6.73, 23.942], [7.81, 4.677, 22.388], [5.68, 1.833, 20.016], [0.385, 3.188, 23.851], [8.254, 6.555, 24.033], [6.541, 10.134, 22.332], [2.169, 8.326, 14.992], [10.229, 8.183, 15.439], [5.141, 5.257, 21.865], [2.74, 4.02, 16.325], [5.349, 1.473, 22.096], [4.846, 9.056, 19.705], [4.025, 8.412, 23.453], [1.714, 3.184, 22.326], [1.07, 9.743, 16.152], [2.537, 8.439, 22.039], [1.426, 10.135, 22.408], [3.095, 2.45, 17.594], [4.077, 1.225, 23.706], [9.41, 1.993, 19.894], [2.898, 5.219, 18.596], [9.447, 8.204, 23.61], [0.194, 6.615, 23.914], [5.174, 8.465, 21.75], [2.615, 4.977, 22.098], [0.332, 1.51, 18.324], [5.602, 1.916, 24.713], [4.433, 4.863, 19.986], [10.331, 1.443, 21.879], [8.472, 3.135, 24.414], [6.751, 6.504, 22.515], [0.752, 4.902, 19.37], [7.86, 1.045, 22.984], [6.19, 4.116, 19.475], [4.144, 5.112, 23.607], [9.206, 7.314, 17.107], [6.384, 10.286, 20.315], [7.355, 6.719, 20.626], [7.547, 6.11, 17.645], [3.301, 3.189, 23.776], [8.006, 8.956, 16.908], [4.936, 6.794, 19.225], [9.8, 6.371, 18.877], [5.373, 6.941, 23.889], [2.555, 1.321, 22.184], [1.508, 6.639, 22.344], [7.864, 5.333, 19.427], [6.488, 4.667, 14.143], [5.833, 4.468, 24.393], [1.263, 10.322, 20.339], [6.574, 5.336, 15.986], [6.86, 7.18, 15.246], [1.001, 8.463, 19.642], [6.662, 2.982, 23.474], [4.894, 0.65, 13.059], [4.263, 0.626, 16.653], [4.98, 9.366, 15.184], [1.261, 3.034, 20.26], [1.857, 6.031, 16.331], [5.716, 2.829, 13.895], [2.625, 0.303, 14.912], [9.375, 3.917, 19.526], [3.464, 9.444, 13.712], [10.339, 9.671, 10.476], [0.277, 1.408, 13.183], [7.226, 3.418, 16.528], [3.799, 7.04, 11.03], [2.598, 4.644, 14.28], [7.13, 9.216, 15.13], [6.744, 0.893, 15.854], [10.214, 2.557, 16.601], [3.767, 7.107, 17.541], [3.912, 2.935, 20.185], [0.747, 6.498, 14.722], [7.617, 2.126, 20.613], [4.013, 0.406, 19.646], [10.34, 0.642, 15.417]]}, "structure_after_r2SCAN": {"cell_angstrom": [10.5, 10.5, 30.0], "elements": "Si Si O O Si O Si O Si Si O O O O O O Si O O Si O O Si O O O O O Si O O O O Si O O Si Si O O Si O Si Si O O Si Si O O O O O O Si O O O O O O O Si O O Si O Si Si O O Si O O O O O O Hf O Hf O O O Hf O O O O O O O Hf O O Hf O O O Hf O Hf Hf Hf Hf O Hf O Hf Hf O Hf O O O O O Hf O O Hf Hf O O Hf Hf O O O O O O O O O Hf Hf O O O Hf O Hf Hf O Dy O O O Po O O Po O Dy O O O Po O Po Po O Po O O O", "tags": "01010000111000011101111001001111111001100001110001010110001110011110111022211112211121111122122211112122122121122121211221212111121112221121111211111111111111111111111", "positions_angstrom": [[4.026, 0.804, 6.256], [9.144, 4.066, 11.034], [7.85, 9.579, 5.41], [7.887, 6.655, 9.856], [6.425, 9.243, 6.168], [7.815, 1.216, 8.624], [9.622, 6.257, 6.085], [5.628, 2.714, 8.903], [5.142, 7.861, 10.91], [2.766, 2.405, 10.683], [2.02, 2.802, 12.102], [0.784, 2.546, 5.565], [5.471, 4.987, 5.616], [0.204, 5.222, 5.385], [9.85, 6.064, 7.704], [5.542, 7.707, 9.363], [6.972, 2.142, 9.673], [2.158, 9.764, 9.53], [6.724, 6.075, 7.677], [6.458, 6.395, 9.17], [10.184, 4.56, 9.848], [3.454, 3.743, 10.111], [2.659, 4.242, 12.759], [9.876, 7.841, 5.738], [8.093, 5.905, 5.576], [4.986, 9.421, 11.289], [2.8, 4.302, 5.504], [1.184, 4.244, 7.578], [7.886, 6.789, 11.473], [9.057, 0.141, 12.476], [1.622, 6.226, 9.322], [1.785, 1.858, 9.526], [0.851, 2.99, 15.245], [4.727, 4.022, 9.17], [5.64, 5.162, 9.839], [3.598, 0.368, 7.789], [8.024, 10.09, 8.533], [2.212, 6.609, 10.797], [6.316, 7.182, 11.84], [4.524, 2.376, 6.1], [1.084, 0.961, 5.868], [5.212, 10.276, 5.784], [9.383, 9.387, 5.98], [8.943, 9.552, 11.328], [9.775, 3.095, 12.124], [3.841, 1.219, 10.755], [1.238, 4.073, 5.966], [2.177, 0.593, 8.578], [4.113, 4.438, 7.757], [5.3, 1.86, 17.929], [6.049, 7.687, 5.769], [1.994, 5.386, 11.812], [2.629, 0.649, 5.387], [6.417, 1.265, 10.956], [6.635, 2.065, 17.031], [6.734, 9.429, 7.77], [9.28, 9.691, 7.585], [1.032, 0.646, 7.456], [7.892, 3.336, 10.242], [1.56, 10.429, 12.114], [1.441, 7.926, 11.368], [10.432, 10.447, 5.287], [4.257, 4.004, 6.199], [-0.21, 8.825, 17.717], [8.549, 5.374, 11.905], [1.267, 9.458, 10.838], [7.873, 9.59, 10.08], [0.467, 5.274, 8.598], [5.084, 0.534, 11.502], [8.78, 8.04, 11.993], [4.6, 9.162, 17.67], [6.55, 6.152, 6.083], [4.816, 10.193, 23.809], [7.281, 8.774, 22.466], [2.266, 10.317, 23.922], [9.169, 5.921, 15.688], [0.911, 6.833, 20.224], [4.003, 2.841, 15.34], [1.86, 1.722, 19.102], [9.789, 10.344, 23.965], [9.117, 1.77, 23.612], [0.406, 4.242, 17.458], [-0.448, 8.638, 21.837], [1.839, 10.649, 17.386], [8.884, 5.108, 23.48], [4.228, 3.851, 12.598], [4.156, 5.499, 16.511], [2.402, 8.585, 19.066], [7.923, 1.806, 17.97], [-0.392, 5.16, 21.844], [2.377, 6.974, 23.85], [7.305, 4.922, 22.296], [5.198, 2.061, 19.926], [-0.119, 3.433, 23.759], [7.75, 6.8, 23.94], [6.037, 10.378, 22.239], [1.77, 8.488, 14.845], [9.791, 8.336, 15.287], [4.651, 5.473, 21.771], [2.297, 4.217, 16.256], [4.845, 1.718, 22.004], [4.375, 9.274, 19.622], [3.52, 8.656, 23.361], [1.21, 3.429, 22.233], [0.637, 9.88, 16.034], [2.033, 8.683, 21.946], [0.922, 10.38, 22.316], [2.606, 2.635, 17.511], [3.572, 1.47, 23.613], [8.937, 2.215, 19.806], [2.379, 5.423, 18.54], [8.942, 8.449, 23.517], [-0.31, 6.86, 23.821], [4.67, 8.7, 21.653], [2.111, 5.221, 22.006], [-0.122, 1.728, 18.244], [5.098, 2.16, 24.621], [3.939, 5.075, 19.906], [9.83, 1.682, 21.786], [7.968, 3.38, 24.321], [6.246, 6.748, 22.423], [0.284, 5.12, 19.272], [7.356, 1.29, 22.891], [5.695, 4.336, 19.376], [3.64, 5.357, 23.515], [8.774, 7.466, 16.998], [5.896, 10.515, 20.217], [6.874, 6.954, 20.524], [7.108, 6.254, 17.527], [2.797, 3.434, 23.684], [7.546, 9.07, 16.846], [4.438, 6.99, 19.147], [9.312, 6.566, 18.779], [4.869, 7.186, 23.797], [2.05, 1.565, 22.092], [1.004, 6.884, 22.252], [7.388, 5.548, 19.353], [6.134, 4.862, 14.091], [5.329, 4.713, 24.301], [0.771, 10.555, 20.232], [6.06, 5.541, 15.92], [6.233, 7.377, 15.177], [0.521, 8.69, 19.55], [6.158, 3.227, 23.382], [4.802, 0.704, 13.082], [3.777, 0.839, 16.585], [4.49, 9.552, 15.2], [0.772, 3.263, 20.166], [1.402, 6.226, 16.208], [5.468, 2.97, 13.974], [2.166, 0.5, 14.696], [8.893, 4.134, 19.435], [3.1, 9.587, 13.63], [10.26, 9.628, 10.38], [0.19, 1.494, 13.203], [6.705, 3.54, 16.352], [3.751, 7.065, 11.035], [2.29, 4.74, 14.22], [6.608, 9.38, 15.116], [6.349, 1.019, 15.794], [9.789, 2.722, 16.509], [3.288, 7.337, 17.485], [3.413, 3.15, 20.09], [0.28, 6.649, 14.614], [7.137, 2.344, 20.509], [3.532, 0.616, 19.522], [9.934, 0.804, 15.372]]}, "notes_on_the_results": {"known_limit": "Where our DFT code holds a lanthanide's 4f shell in the core, it uses pslibrary's PAW files with an added f projector. That projector was set by agreement with VASP, so a repeat in VASP isn't wholly independent. "}, "run_times": ["melt and quench of 2 cells with the learned potential PET-MAD, 64 runs (167 atoms): 2,096 to 4,806 s each on 4 vCPUs (AMD EPYC, Intel Xeon).", "r²SCAN relaxation in our DFT code, 128 runs (167 atoms): 538 to 2,374 s each on 16 vCPUs (AMD EPYC, Intel Xeon).", "HSE06 single point in our DFT code, 4 runs (167 atoms): 766 to 1,958 s each on 16 vCPUs (AMD EPYC, Intel Xeon)."]}